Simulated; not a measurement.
{"material": "Cmcm NiB(111) on P2₁3 PtAl(100)", "family": "joints between two conductors", "design": {"substrate": "PtAl", "film": "NiB", "fit": 1}, "method": "One abrupt interface between two stoichiometric slabs in vacuum, at 0 K, with the film strained to the substrate. Indices are on the axes of each space group's standard setting. Each crystal was relaxed beforehand in r²SCAN+rVV10 in VASP. The learned potential PET-MAD ranked its faces and endings, and with D3 chose the arrangement, and but for magnetic metals and some other magnets set the film's thinning and inner displacements and each slab's far face, which DFT holds as they are. r²SCAN+rVV10 in our DFT code (PAW, 480 eV, dipole correction) relaxed up to 6 Å on each side of the interface, and the same atoms of each slab alone, for up to three pairs of endings. The values are those of the pair with the highest work of separation less the cost of its two cuts, which is the potential's less what the bare slabs gain in DFT.", "check_against_measurements": {"summary": "The works were compared with published values for 30 pairs. The 6 pairs of solid elements, whose values rest on estimated surface energies, were 0.27 J/m² off (root mean square), but the 24 of a metal on a carbide, nitride or boride, mostly measured as liquid drops and then raised by 28% (the median by which the solid metals' calculated surface energies exceed their liquids' measured surface tensions), were 1.3 J/m² too high on average, and their differences hardly beat predicting none (1.15 against 1.26 J/m²). The work functions of 41 faces, nearly all of elements, were 0.31 eV off, and 0.11 eV too low on average. Works between other compounds, and the distance, are unchecked. About a fifth of the library was added after this comparison: most of its magnets, ordered alloys and semimetals, every crystal of over 24 atoms, and those with Pr, Nd or a noble gas.", "properties": {"work of separation": {"bar": "missed, with an error in a change of 1.18 J/m², against a bar of 0.45 and 1.44 for predicting no change", "least_change_taken_as_resolved": "1.45 J/m²"}, "contact potential": {"bar": "missed, with an error in a change of 0.41 eV, against a bar of 0.30 and 0.82 for predicting no change", "least_change_taken_as_resolved": "0.45 eV"}}}, "warnings": ["Nothing tests how far the two crystals would react in time, or whether this interface could be grown. Other faces, endings or oxygen contents can give very different values."], "substrate": {"formula": "PtAl", "space_group": "P2_13", "lattice_lengths_A": [4.869, 4.869, 4.869], "face": "(100)", "cells_in_the_ending": 1, "outer_planes_before_relaxing": "PtAl, PtAl at 0.9 Å, PtAl at 2.4 Å", "on_the_relaxed_bare_face": "each element's outermost atom lies at a depth of 0.0 Å for Al and 0.0 Å for Pt", "bare_work_function_eV": 4.56}, "film": {"formula": "NiB", "space_group": "Cmcm", "lattice_lengths_A": [2.908, 7.304, 2.959], "face": "(111)", "cells_in_the_ending": 1, "outer_planes_before_relaxing": "NiB, NiB at 0.6 Å, NiB at 2.1 Å, NiB at 2.6 Å", "on_the_relaxed_bare_face": "each element's outermost atom lies at a depth of 0.0 Å for B and 0.2 Å for Ni", "note": "The lattice lengths are the unstrained crystal's, and the bare levels the strained film's.", "bare_work_function_eV": 5.4}, "fit": "6 cells of NiB(111) on 4 of PtAl(100), with [11-2] along [010], in 94.8 Å² and 224 atoms; the film is strained by +3.2% and −2.8% in the plane and +0.0% along its normal", "values": {"work_of_separation_J_per_m2": 2.68, "shortest_distance_across_A": 2.08, "contact_potential_eV": 0.84}, "standard_errors": {}, "definitions": {"work_of_separation_J_per_m2": "The energy to part the interface into two relaxed slabs, with the film still strained.", "shortest_distance_across_A": "The shortest distance between an atom of the substrate and one of the film.", "contact_potential_eV": "The film's work function less the substrate's, on the bare faces that join."}, "search": ["the learned potential PET-MAD, with D3's dispersion, relaxed 32 placings, and has a work of separation of 2.85 J/m² for this one", "PtAl ends, before relaxing and in one cell of its face, in PtAl, PtAl at 0.9 Å, PtAl at 2.4 Å", "NiB ends, before relaxing and in one cell of its face, in NiB, NiB at 0.6 Å, NiB at 2.1 Å, NiB at 2.6 Å"], "other_endings": [], "bonding": "shortest distance across 2.08 Å (B–Pt, the film's atom first); contacts within 1.17 times their covalent radii and 0.7 Å of both atoms' shortest: B–Pt 8.4 per nm² at 2.08–2.46 Å, B–Al 3.2 per nm² at 2.15–2.31 Å, Ni–Al 10.5 per nm² at 2.36–2.85 Å, Ni–Pt 11.6 per nm² at 2.53–2.99 Å", "structure": {"cell_A": [[4.869, 0.0, 0.0], [0.0, 19.477, 0.0], [0.0, 0.0, 35.84]], "symbols": "Pt Al Al Pt Pt Al Al Pt Pt Al Al Pt Pt Al Al Pt Pt Al Al Pt Pt Al Al Pt Pt Al Al Pt Pt Al Al Pt Pt Al Al Pt Pt Al Al Pt Pt Al Al Pt Pt Al Al Pt Pt Al Al Pt Pt Al Al Pt Pt Al Al Pt Pt Al Al Pt Pt Al Al Pt Pt Al Al Pt Pt Al Al Pt Pt Al Al Pt B Ni Ni B B Ni Ni B B Ni Ni B B Ni Ni B B Ni Ni B B Ni Ni B B Ni Ni B B Ni Ni B B Ni Ni B B Ni Ni B B Ni Ni B B Ni Ni B B Ni Ni B B Ni Ni B B Ni Ni B B Ni Ni B B Ni Ni B B Ni Ni B B Ni Ni B B Ni Ni B B Ni Ni B B Ni Ni B B Ni Ni B B Ni Ni B B Ni Ni B B Ni Ni B B Ni Ni B B Ni Ni B B Ni Ni B B Ni Ni B B Ni Ni B B Ni Ni B B Ni Ni B B Ni Ni B B Ni Ni B B Ni Ni B", "substrate_atoms": 80, "positions_from_the_learned_potential_A": [[1.98, 2.85, 6.6], [4.38, 1.97, 6.55], [2.02, 0.45, 7.28], [4.45, 4.41, 7.37], [0.47, 1.95, 8.97], [2.92, 2.9, 8.91], [0.46, 4.39, 9.81], [2.89, 0.46, 9.82], [1.97, 2.9, 11.33], [4.41, 1.98, 11.33], [1.95, 0.45, 12.22], [4.41, 4.41, 12.23], [0.44, 1.94, 13.7], [2.9, 2.9, 13.7], [0.5, 4.41, 14.6], [2.86, 0.45, 14.63], [1.96, 2.87, 16.05], [4.36, 1.98, 16.12], [1.71, 0.55, 16.93], [4.42, 4.32, 16.96], [1.98, 7.72, 6.6], [4.38, 6.84, 6.55], [2.02, 5.32, 7.28], [4.45, 9.28, 7.37], [0.47, 6.82, 8.97], [2.92, 7.77, 8.91], [0.46, 9.26, 9.81], [2.89, 5.33, 9.82], [1.97, 7.77, 11.33], [4.41, 6.85, 11.33], [1.98, 5.35, 12.23], [4.41, 9.27, 12.26], [0.5, 6.87, 13.76], [2.91, 7.8, 13.82], [0.55, 9.26, 14.64], [2.94, 5.37, 14.65], [2.06, 7.67, 16.52], [4.5, 6.81, 16.24], [2.02, 5.18, 17.02], [4.4, 9.32, 16.89], [1.98, 12.59, 6.6], [4.38, 11.71, 6.55], [2.02, 10.19, 7.28], [4.45, 14.15, 7.37], [0.47, 11.69, 8.97], [2.92, 12.64, 8.91], [0.46, 14.13, 9.81], [2.89, 10.2, 9.82], [1.97, 12.64, 11.33], [4.41, 11.71, 11.33], [1.98, 10.21, 12.24], [4.4, 14.14, 12.27], [0.49, 11.73, 13.77], [2.9, 12.65, 13.79], [0.51, 14.13, 14.71], [2.87, 10.22, 14.68], [2.03, 12.63, 16.4], [4.47, 11.74, 16.19], [1.97, 10.19, 17.19], [4.47, 14.12, 17.08], [1.98, 17.46, 6.6], [4.38, 16.58, 6.55], [2.02, 15.06, 7.28], [4.45, 19.02, 7.37], [0.47, 16.55, 8.97], [2.92, 17.51, 8.91], [0.46, 19.0, 9.81], [2.89, 15.07, 9.82], [1.97, 17.5, 11.33], [4.41, 16.58, 11.33], [1.97, 15.07, 12.26], [4.38, 18.99, 12.23], [0.42, 16.55, 13.77], [2.86, 17.48, 13.77], [0.39, 18.98, 14.64], [2.91, 15.07, 14.73], [1.88, 17.55, 16.16], [4.34, 16.64, 16.33], [1.92, 15.2, 17.11], [4.17, 19.14, 17.11], [3.02, 6.7, 29.29], [2.14, 11.23, 29.1], [2.13, 8.66, 28.81], [1.35, 6.69, 28.86], [3.71, 8.7, 27.42], [2.92, 6.69, 27.17], [2.9, 10.6, 26.78], [2.1, 8.64, 26.68], [2.03, 7.38, 25.38], [3.68, 8.64, 25.25], [1.2, 9.32, 24.83], [2.84, 10.58, 24.68], [2.76, 9.33, 23.4], [1.96, 7.35, 23.24], [4.35, 8.03, 22.85], [1.12, 9.3, 22.7], [1.03, 8.04, 21.4], [2.68, 9.31, 21.34], [2.61, 6.74, 20.86], [4.27, 7.98, 20.72], [1.77, 9.99, 19.45], [0.91, 7.99, 19.26], [3.31, 8.65, 19.07], [2.49, 6.78, 18.63], [0.59, 9.95, 29.29], [4.58, 14.48, 29.1], [4.56, 11.91, 28.81], [3.78, 9.94, 28.86], [1.28, 11.94, 27.42], [0.48, 9.94, 27.17], [0.47, 13.85, 26.78], [4.53, 11.89, 26.68], [4.47, 10.62, 25.38], [1.24, 11.88, 25.25], [3.63, 12.56, 24.83], [0.4, 13.83, 24.68], [0.33, 12.57, 23.4], [4.4, 10.59, 23.24], [1.92, 11.29, 22.84], [3.57, 12.55, 22.68], [3.49, 11.29, 21.4], [0.26, 12.54, 21.26], [0.21, 9.97, 20.88], [1.87, 11.25, 20.7], [4.24, 13.21, 19.28], [3.48, 11.24, 19.27], [1.05, 11.97, 18.92], [0.18, 9.98, 18.75], [3.02, 13.19, 29.29], [2.14, 17.72, 29.1], [2.13, 15.15, 28.81], [1.35, 13.19, 28.86], [3.71, 15.19, 27.42], [2.92, 13.18, 27.17], [2.9, 17.09, 26.78], [2.1, 15.14, 26.68], [2.03, 13.87, 25.38], [3.68, 15.13, 25.25], [1.2, 15.81, 24.83], [2.84, 17.07, 24.68], [2.76, 15.82, 23.4], [1.96, 13.84, 23.24], [4.36, 14.52, 22.86], [1.13, 15.78, 22.71], [1.07, 14.5, 21.43], [2.69, 15.78, 21.33], [2.67, 13.21, 20.82], [4.31, 14.43, 20.73], [1.8, 16.44, 19.34], [1.02, 14.48, 19.34], [3.41, 15.23, 19.09], [2.63, 13.23, 18.49], [0.59, 16.44, 29.29], [4.58, 1.49, 29.1], [4.56, 18.4, 28.81], [3.78, 16.43, 28.86], [1.28, 18.43, 27.42], [0.48, 16.43, 27.17], [0.47, 0.86, 26.78], [4.53, 18.38, 26.68], [4.47, 17.12, 25.38], [1.24, 18.38, 25.25], [3.63, 19.06, 24.83], [0.4, 0.84, 24.68], [0.33, 19.07, 23.4], [4.4, 17.09, 23.24], [1.92, 17.77, 22.83], [3.58, 19.03, 22.69], [3.51, 17.76, 21.42], [0.29, 19.03, 21.26], [0.23, 16.44, 20.89], [1.89, 17.71, 20.67], [4.32, 0.2, 19.34], [3.5, 17.72, 19.31], [1.06, 18.34, 18.88], [0.15, 16.39, 18.76], [3.02, 0.21, 29.29], [2.14, 4.74, 29.1], [2.13, 2.17, 28.81], [1.35, 0.2, 28.86], [3.71, 2.2, 27.42], [2.92, 0.2, 27.17], [2.9, 4.11, 26.78], [2.1, 2.15, 26.68], [2.03, 0.89, 25.38], [3.68, 2.15, 25.25], [1.2, 2.83, 24.83], [2.84, 4.09, 24.68], [2.76, 2.84, 23.4], [1.96, 0.86, 23.24], [4.35, 1.54, 22.81], [1.13, 2.79, 22.68], [1.06, 1.53, 21.4], [2.69, 2.8, 21.24], [2.71, 0.23, 20.89], [4.32, 1.51, 20.62], [1.8, 3.46, 19.37], [1.09, 1.49, 19.29], [3.44, 2.2, 18.8], [2.67, 0.15, 18.82], [0.59, 3.45, 29.29], [4.58, 7.98, 29.1], [4.56, 5.41, 28.81], [3.78, 3.45, 28.86], [1.28, 5.45, 27.42], [0.48, 3.44, 27.17], [0.47, 7.35, 26.78], [4.53, 5.4, 26.68], [4.47, 4.13, 25.38], [1.24, 5.39, 25.25], [3.63, 6.07, 24.83], [0.4, 7.34, 24.68], [0.33, 6.08, 23.4], [4.4, 4.1, 23.24], [1.92, 4.78, 22.85], [3.54, 6.05, 22.7], [3.47, 4.79, 21.42], [0.22, 6.07, 21.33], [0.22, 3.49, 20.88], [1.85, 4.74, 20.72], [4.14, 6.73, 19.35], [3.36, 4.8, 19.31], [0.89, 5.44, 19.07], [0.19, 3.43, 18.72]], "relaxed_positions_A": [[1.98, 2.85, 6.6], [4.38, 1.97, 6.55], [2.02, 0.45, 7.28], [4.45, 4.41, 7.37], [0.47, 1.95, 8.97], [2.92, 2.9, 8.91], [0.46, 4.39, 9.81], [2.89, 0.46, 9.82], [1.97, 2.9, 11.33], [4.41, 1.98, 11.33], [1.95, 0.45, 12.21], [4.41, 4.42, 12.22], [0.43, 1.95, 13.71], [2.9, 2.9, 13.71], [0.5, 4.43, 14.59], [2.86, 0.45, 14.63], [1.95, 2.87, 16.04], [4.35, 1.98, 16.14], [1.7, 0.55, 16.92], [4.42, 4.33, 16.97], [1.98, 7.72, 6.6], [4.38, 6.84, 6.55], [2.02, 5.32, 7.28], [4.45, 9.28, 7.37], [0.47, 6.82, 8.97], [2.92, 7.77, 8.91], [0.46, 9.26, 9.81], [2.89, 5.33, 9.82], [1.97, 7.77, 11.33], [4.41, 6.85, 11.33], [1.97, 5.34, 12.22], [4.4, 9.28, 12.24], [0.5, 6.88, 13.76], [2.91, 7.81, 13.83], [0.55, 9.28, 14.63], [2.94, 5.38, 14.64], [2.08, 7.67, 16.51], [4.52, 6.81, 16.23], [2.02, 5.18, 17.01], [4.4, 9.32, 16.9], [1.98, 12.59, 6.6], [4.38, 11.71, 6.55], [2.02, 10.19, 7.28], [4.45, 14.15, 7.37], [0.47, 11.69, 8.97], [2.92, 12.64, 8.91], [0.46, 14.13, 9.81], [2.89, 10.2, 9.82], [1.97, 12.64, 11.33], [4.41, 11.71, 11.33], [1.98, 10.2, 12.24], [4.4, 14.14, 12.26], [0.49, 11.74, 13.75], [2.9, 12.67, 13.8], [0.51, 14.14, 14.71], [2.89, 10.24, 14.68], [2.03, 12.65, 16.4], [4.5, 11.73, 16.18], [1.97, 10.2, 17.17], [4.46, 14.1, 17.1], [1.98, 17.46, 6.6], [4.38, 16.58, 6.55], [2.02, 15.06, 7.28], [4.45, 19.02, 7.37], [0.47, 16.55, 8.97], [2.92, 17.51, 8.91], [0.46, 19.0, 9.81], [2.89, 15.07, 9.82], [1.97, 17.5, 11.33], [4.41, 16.58, 11.33], [1.97, 15.06, 12.26], [4.38, 19.0, 12.22], [0.42, 16.56, 13.77], [2.86, 17.48, 13.76], [0.38, 18.99, 14.64], [2.92, 15.08, 14.75], [1.89, 17.55, 16.15], [4.36, 16.64, 16.35], [1.91, 15.21, 17.12], [4.15, 19.13, 17.12], [2.99, 6.69, 29.33], [2.11, 11.22, 29.13], [2.1, 8.65, 28.84], [1.32, 6.68, 28.9], [3.68, 8.68, 27.45], [2.89, 6.68, 27.21], [2.88, 10.59, 26.81], [2.07, 8.63, 26.71], [2.0, 7.37, 25.42], [3.65, 8.63, 25.29], [1.17, 9.31, 24.87], [2.81, 10.57, 24.71], [2.73, 9.32, 23.43], [1.94, 7.34, 23.28], [4.32, 8.02, 22.88], [1.1, 9.28, 22.72], [1.02, 8.03, 21.42], [2.67, 9.3, 21.34], [2.6, 6.74, 20.88], [4.26, 7.97, 20.72], [1.78, 9.98, 19.45], [0.9, 8.0, 19.24], [3.3, 8.63, 19.07], [2.5, 6.77, 18.62], [0.56, 9.93, 29.33], [4.55, 14.47, 29.13], [4.53, 11.89, 28.84], [3.75, 9.93, 28.9], [1.25, 11.93, 27.45], [0.45, 9.93, 27.21], [0.44, 13.84, 26.81], [4.5, 11.88, 26.71], [4.44, 10.61, 25.42], [1.21, 11.87, 25.29], [3.6, 12.55, 24.87], [0.37, 13.82, 24.71], [0.3, 12.56, 23.43], [4.37, 10.58, 23.28], [1.89, 11.27, 22.88], [3.54, 12.54, 22.7], [3.47, 11.28, 21.43], [0.25, 12.52, 21.28], [0.19, 9.96, 20.91], [1.85, 11.24, 20.71], [4.23, 13.22, 19.3], [3.47, 11.23, 19.29], [1.03, 11.96, 18.91], [0.17, 9.98, 18.76], [2.99, 13.18, 29.33], [2.11, 17.71, 29.13], [2.1, 15.14, 28.84], [1.32, 13.17, 28.9], [3.68, 15.18, 27.45], [2.89, 13.17, 27.21], [2.88, 17.08, 26.81], [2.07, 15.12, 26.71], [2.0, 13.86, 25.42], [3.65, 15.12, 25.29], [1.17, 15.8, 24.87], [2.81, 17.06, 24.71], [2.73, 15.81, 23.43], [1.94, 13.83, 23.28], [4.33, 14.51, 22.88], [1.11, 15.77, 22.72], [1.05, 14.5, 21.44], [2.69, 15.77, 21.35], [2.64, 13.21, 20.83], [4.3, 14.42, 20.74], [1.8, 16.45, 19.36], [1.01, 14.47, 19.31], [3.4, 15.23, 19.1], [2.64, 13.21, 18.5], [0.56, 16.43, 29.33], [4.55, 1.48, 29.13], [4.53, 18.39, 28.84], [3.75, 16.42, 28.9], [1.25, 18.42, 27.45], [0.45, 16.42, 27.21], [0.44, 0.85, 26.81], [4.5, 18.37, 26.71], [4.44, 17.1, 25.42], [1.21, 18.36, 25.29], [3.6, 19.04, 24.87], [0.37, 0.83, 24.71], [0.3, 19.05, 23.43], [4.37, 17.07, 23.28], [1.89, 17.76, 22.86], [3.56, 19.02, 22.71], [3.48, 17.76, 21.43], [0.28, 19.02, 21.28], [0.21, 16.44, 20.9], [1.88, 17.7, 20.67], [4.3, 0.22, 19.35], [3.49, 17.72, 19.31], [1.05, 18.34, 18.87], [0.16, 16.4, 18.73], [2.99, 0.2, 29.33], [2.11, 4.73, 29.13], [2.1, 2.16, 28.84], [1.32, 0.19, 28.9], [3.68, 2.19, 27.45], [2.89, 0.19, 27.21], [2.88, 4.1, 26.81], [2.07, 2.14, 26.71], [2.0, 0.87, 25.42], [3.65, 2.13, 25.29], [1.17, 2.81, 24.87], [2.81, 4.08, 24.71], [2.73, 2.82, 23.43], [1.94, 0.84, 23.28], [4.32, 1.53, 22.84], [1.12, 2.79, 22.7], [1.05, 1.53, 21.42], [2.69, 2.78, 21.24], [2.68, 0.23, 20.9], [4.32, 1.49, 20.63], [1.78, 3.45, 19.41], [1.07, 1.47, 19.26], [3.42, 2.22, 18.82], [2.66, 0.16, 18.82], [0.56, 3.44, 29.33], [4.55, 7.97, 29.13], [4.53, 5.4, 28.84], [3.75, 3.44, 28.9], [1.25, 5.44, 27.45], [0.45, 3.43, 27.21], [0.44, 7.34, 26.81], [4.5, 5.39, 26.71], [4.44, 4.12, 25.42], [1.21, 5.38, 25.29], [3.6, 6.06, 24.87], [0.37, 7.32, 24.71], [0.3, 6.07, 23.43], [4.37, 4.09, 23.28], [1.89, 4.77, 22.88], [3.53, 6.04, 22.72], [3.46, 4.78, 21.43], [0.22, 6.06, 21.33], [0.2, 3.5, 20.91], [1.85, 4.72, 20.72], [4.14, 6.73, 19.37], [3.34, 4.81, 19.29], [0.88, 5.43, 19.07], [0.19, 3.41, 18.73]], "largest_force_eV_per_A": 0.012}, "run_times": ["structure search with the learned potential PET-MAD and D3 (224 atoms): 299 s on 16 vCPUs (AMD EPYC).", "r²SCAN+rVV10 relaxation of a slab in our DFT code, 3 runs (80 to 224 atoms): 109 to 845 s each on 16 vCPUs (AMD EPYC).", "r²SCAN+rVV10 single point of a slab in our DFT code, 3 runs (80 to 224 atoms): 118 to 1,015 s each on 16 vCPUs (Intel Xeon)."]}